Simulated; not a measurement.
{"formula": "Ni2HfAl", "space_group": "Fm-3m", "property": "relaxed structure and ground state", "method": {"name": "revPBE", "program": "dft", "in_general": "The crystal is relaxed with density functional theory in a plane-wave PAW code, using revPBE, a GGA functional, with spin. DFT starts from a learned potential's guess (PET-MAD or PET-OMat) where that lies near the starting structure, and from the starting structure too where the guess goes far. A few collinear magnetic orders are tried wherever a moment survives, and the relaxation keeps the starting symmetry unless such an order lowers it. All this is at 0 K, for perfectly ordered crystals, without zero-point energy, spin–orbit coupling, a Hubbard U or long-range dispersion forces."}, "structure": {"cell": {"a": 6.132}, "sites": [["Ni", "8c", 0.25, 0.25, 0.25], ["Hf", "4a", 0, 0, 0], ["Al", "4b", 0.5, 0.5, 0.5]], "relaxed_in": "revPBE", "starting_structure": "a calculated one from the Materials Project", "before_relaxation": {"space_group": "Fm-3m", "cell": {"a": 6.03}, "sites": [["Ni", "8c", 0.25, 0.25, 0.25], ["Hf", "4a", 0, 0, 0], ["Al", "4b", 0.5, 0.5, 0.5]]}}, "values": {"volume_Å3_per_atom": 14.41, "density_g_per_cm3": 9.3, "formation_energy_eV_per_atom": -0.615, "band_gap_eV": 0.0, "magnetic_order": "none"}, "notes_on_the_results": {"notes": ["Relaxed Ni₂HfAl: space group Fm-3m, 4 atoms in the primitive cell, 14.41 Å³ per atom, 9.30 g/cm³", "Neighbours: Ni has 4 Hf at 2.66 Å, 4 Al at 2.66 Å and 6 Ni at 3.07 Å. Hf has 8 Ni at 2.66 Å and 6 Al at 3.07 Å. Al has 8 Ni at 2.66 Å and 6 Hf at 3.07 Å.", "Formation energy: −0.615 eV per atom, from ferromagnetic fcc Ni (space group Fm-3m), hcp Hf (space group P6_3/mmc) and fcc Al (space group Fm-3m).", "Magnetism: no moments. No lower state came from starting with parallel or opposed spins.", "Band gap (revPBE): none, so it is a metal. The density of states at the Fermi level, averaged over about 0.1 eV, is 0.72 per eV per atom."]}, "run_times": {"this_calculation": ["revPBE single point, 15 runs: from 3 s (4 atoms, 6×6×6 k-mesh, spin-polarised) to 6 s (8 atoms, 256 k-points, spin-polarised, light settings) on 4 vCPUs (AMD EPYC), summing to 63 s.", "revPBE relaxation, 2 runs (4 atoms): 4 s (9×9×9 k-mesh, 6 steps) and 7 s (15×15×15 k-mesh, 4 steps) on 4 vCPUs (AMD EPYC).", "revPBE single point with band energies (4 atoms, 9×9×9 k-mesh, bands at 132 k-points): 4 s on 4 vCPUs (AMD EPYC).", "Together these used 5.2 vCPU-minutes."]}}